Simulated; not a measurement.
{"formula": "Tl2Ba4Cu2HgO10", "space_group": "I4/mmm", "property": "magnetic ordering temperature, exchange couplings and magnons", "method": {"name": "r²SCAN linear response, with a classical Monte Carlo", "program": "The DFT code and UppASD 6.0.2"}, "notes": ["The spins are turned slightly, with all the electrons free to relax, and the energy is mapped on E = −Σ J e·e over pairs of unit vectors, so a positive J favours parallel spins.", "The response leaves out the U with which the crystal was relaxed.", "The Curie–Weiss temperature is much rougher than an ordering temperature, and can have the wrong sign where couplings compete.", "A coupling's neighbours are the number of such pairs that an atom of its first site has, on average.", "With the same couplings, quantum spins S would have mean-field and Curie–Weiss temperatures (S + 1)/S times as large as these classical ones.", "The values leave out spin–orbit coupling.", "The remaining notes are on the crystal's structure and ground state.", "In our tests on ten oxides and oxychlorides of divalent Cu, the gap in r²SCAN with a U missed measured ones by 0.4 eV on average, and was from 1.0 too narrow to 0.4 too wide.", "r²SCAN+U can choose the wrong magnetic order, or give one to a crystal that really has none.", "Where Cu is beyond divalent, the gap and the moments can be false: r²SCAN with a U gave both to LaCuO₃, whose films are paramagnetic metals (Wang et al., arXiv:2504.07369, 2025)."], "caution": "Some of these results are doubtful; see the notes after them.", "structure": {"cell": {"a": 3.888, "c": 42.727}, "sites": [["Tl", "4e", 0, 0, 0.2237], ["Ba", "4e", 0, 0, 0.3433], ["Ba", "4e", 0, 0, 0.4315], ["Cu", "4e", 0, 0, 0.1126], ["Hg", "2a", 0, 0, 0], ["O", "4e", 0, 0, 0.0462], ["O", "4e", 0, 0, 0.1773], ["O", "4e", 0, 0, 0.2712], ["O", "8g", 0, 0.5, 0.1125]], "relaxed_in": "r²SCAN+U (U = 3 eV on Cu)", "starting_structure": "a calculated one from the Materials Project"}, "values": {"neel_temperature_K": 195, "mean_field_temperature_K": 398, "curie_weiss_temperature_K": -314, "model_keeps_the_order": true, "magnon_bandwidth_meV": 521, "fastest_magnon_speed_km_per_s": 150, "mean_spins_with_what_they_induce_μB": {"Cu": 0.6}, "chief_couplings": [{"pair": "Cu–Cu", "distance_Å": 3.89, "neighbours": 4, "spins": "opposed", "J_meV": -20.3}, {"pair": "Cu–Cu", "distance_Å": 5.5, "neighbours": 4, "spins": "parallel", "J_meV": 8.2}, {"pair": "Cu–Cu", "distance_Å": 7.78, "neighbours": 4, "spins": "parallel", "J_meV": -6.9}, {"pair": "Cu–Cu", "distance_Å": 8.69, "neighbours": 8, "spins": "opposed", "J_meV": -1.6}, {"pair": "Cu–Cu", "distance_Å": 9.62, "neighbours": 1, "spins": "opposed", "J_meV": -0.04}, {"pair": "Cu–Cu", "distance_Å": 11.0, "neighbours": 4, "spins": "parallel", "J_meV": 3.3}]}, "ground_state": {"method": "r²SCAN+U", "program": "dft", "energy_above_hull_meV_per_atom": 1, "magnetic_order": "antiferromagnetic"}, "notes_on_the_results": {"notes": ["In this calculation it is an insulator, with a gap of 0.14 eV. That is judged on a k-mesh, between whose points so narrow a gap may close.", "All of one atom's couplings add up to: Cu +103 meV. In such a sum each counts as positive where it favours this order. The model fades them out between 7 and 14 Å, and each sum is of the faded ones, though the chief couplings are given whole. In the model, parallel spins lie 92 meV per spin above this order, with the structure held.", "In the model this order is stable against every small turn, so no spiral, canting or other order lies lower.", "In one direction its order has next to no stiffness, since its layers or chains are hardly coupled or since couplings cancel, and a lone layer or chain of such spins never quite orders. So the Monte Carlo's figure is only an estimate: the temperature at which the order spreads across the finite sample that was simulated, or across one of its layers. Whether and where the real crystal orders would depend on its anisotropy and on quantum fluctuations, which are left out.", "The magnons are from linear spin-wave theory without anisotropy. The long waves' speed in the slowest direction couldn't be settled. The highest magnons lie above this calculation's gap of about 0.14 eV, though the theory assumes that they lie far below the electrons' own excitations. So their bandwidth may be far too high.", "The response is on a k-mesh of 72 points, with a smearing of 0.05 eV. The DFT code warned that this smearing is too wide for a gap on that mesh, so the couplings may be far from those at 0 K.", "On Cu, r²SCAN's magnons are probably too high, as Sr₂CuO₂Cl₂'s are by nearly half."]}, "run_times": {"this_property": ["r²SCAN single point (38 atoms, 30 k-points, spin-polarised, light settings): 46 s on 16 vCPUs (AMD EPYC).", "r²SCAN single point with exchange couplings (38 atoms, 72 k-points, spin-polarised): 6.1 min on 16 vCPUs (Intel Xeon).", "UppASD, classical Heisenberg Monte Carlo temperature scan with the model's ground state and spin waves (4 spins and 138 couplings per cell, supercells of some thousands of spins): 2.8 min on 2 vCPUs (AMD EPYC).", "Together these used 1.9 vCPU-hours."]}}